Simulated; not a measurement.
{"formula": "LaCuHf2N4", "space_group": "Cmcm", "property": "band gap under pressure", "method": {"name": "r²SCAN, from cells of slightly less and more volume with the shape and atoms relaxed, at 0 K", "program": "dft", "known_error": "In our tests of r²SCAN on nine mostly stiff crystals without moments, the gap's dE/d ln V was on average 1.0 eV from the measured one and its dE/dP 7 meV per GPa, though a soft crystal's error per GPa can be many times that."}, "notes": ["The slopes leave out spin–orbit coupling, which can change them."], "caution": "The crystal's structure or ground state is in some doubt; see the notes after the results.", "structure": {"cell": {"a": 3.302, "b": 10.955, "c": 11.208}, "sites": [["La", "4c", 0, 0.1028, 0.25], ["Cu", "4c", 0, 0.8375, 0.25], ["Hf", "8f", 0, 0.3657, 0.0556], ["N", "4a", 0, 0, 0], ["N", "4c", 0, 0.4417, 0.25], ["N", "8f", 0, 0.2634, 0.6051]], "relaxed_in": "r²SCAN", "starting_structure": "a calculated one from the Alexandria database"}, "values": {"gap_slope_with_pressure_meV_per_GPa": -14.4, "gap_slope_with_log_volume_eV": 2.95, "least_direct_gap_slope_with_log_volume_eV": 2.31, "hydrostatic_bulk_modulus_GPa": 204}, "ground_state": {"method": "r²SCAN", "program": "dft", "energy_above_hull_meV_per_atom": 38, "band_gap_eV": 0.43, "band_gap_with_spin_orbit_eV": 0.43, "magnetic_order": "none"}, "notes_on_the_results": {"notes": ["With 2% less and more volume (steps of 0.02 in ln V), and the shape and atoms relaxed, the pressure changes by +4.28 and −3.89 GPa, which is a bulk modulus of 204 GPa. Each 1% of volume changes a by 0.31%, b by 0.30% and c by 0.39%.", "The r²SCAN gap changes by −57 meV when squeezed and by +60 meV when stretched, so dE/d ln V is 2.95 eV and dE/dP is −14.4 meV per GPa.", "The least direct gap changes by −45 meV when squeezed and by +47 meV when stretched, so its dE/d ln V is 2.31 eV and its dE/dP is −11.3 meV per GPa.", "The remaining notes are on the crystal's structure and ground state.", "In r²SCAN, a gap as narrow as this crystal's is often half the real one, or less."]}, "run_times": {"this_property": ["r²SCAN relaxation in a fixed cell, 6 runs (16 atoms, 192 k-points): from 12 s (2 steps) to 26 s (5 steps) on 16 vCPUs (AMD EPYC), summing to 1.9 min.", "r²SCAN single point with band energies, 3 runs (16 atoms, 180 k-points, bands at 30 k-points): 39 to 42 s each on 4 vCPUs (AMD EPYC), summing to 2.0 min.", "Together these used 38 vCPU-minutes."]}}